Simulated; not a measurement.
{"formula": "SiP2O7", "space_group": "Pa-3", "property": "the electronic and static permittivities, Born charges and optical vibrations at Γ", "method": {"name": "the dielectric response, starting from the crystal as relaxed in PBE+D3", "program": "our DFT code", "run_in": "PBE+D3", "as_run": ["Our DFT code calculated the response to a field and the vibrations at Γ by perturbation theory in PBE+D3, for the relaxed crystal."], "by_quantity": ["birefringence: PBE+D3, of the electrons alone, at long wavelengths; in size", "refractive index: PBE+D3, of the electrons alone, at long wavelengths"], "in_general": "Perturbation theory gives the electronic permittivity and, except in most magnets, the Born charges. Where it can't take the ground state's functional, another stands in. Harmonic vibrations give the ions' part. Against measurements, r²SCAN's electronic permittivity was typically 5% off (HSE06's 2%), at worst 31% high or 66% low, and the top frequency 3%. Across 120 crystals, r²SCAN's static permittivity was typically 4% off below 20, and 21% above. Our DFT code gives the electrons' response and force constants. A repeat uses VASP. Our own scripts take slopes where runs give only forces or Berry phases, impose symmetry and sum rules, find the modes, and apply Gonze and Lee's formulas.", "caveats": ["This is the small average cell, with straight P–O–P links. The real cubic crystal has a cell 27 times as large, in which most are bent."]}, "notes": ["Our DFT code calculated the response to a field and the vibrations at Γ by perturbation theory in PBE+D3, for the relaxed crystal."], "values": {"electronic_permittivity": 2.72, "static_permittivity": 7.0, "refractive_index": 1.649, "birefringence": 0, "lowest_optical_vibration_at_Γ_in_cm⁻¹": 90, "highest_vibration_at_Γ_without_the_longitudinal_shift_in_cm⁻¹": 1319, "highest_vibration_at_Γ_with_the_longitudinal_shift_in_cm⁻¹": 1319}, "structure": {"cell": {"a": 7.692}, "sites": [["Si", "4a", 0, 0, 0], ["P", "8c", 0.3799, 0.3799, 0.3799], ["O", "4b", 0.5, 0.5, 0.5], ["O", "24d", 0.0613, 0.693, 0.3942]], "relaxed_in": "PBE+D3", "starting_structure": "a calculated one from the Materials Project"}, "notes_on_the_results": {"notes": ["Electronic permittivity ε∞, with the ions held: 2.72. Well below the gap and above the vibrations, the mean gives a refractive index of 1.649.", "Born charges in e, as means over directions: Si +4.60, P +3.90, O1 −1.94 (principal values −4.07, −0.88 and −0.88), O2 −1.74 (principal values −3.08, −1.10 and −1.05).", "Static permittivity, with the ions free and the cell held: 6.99. Of the 4.27 that the ions add to the mean, 2.46 comes from the vibration at 419 cm⁻¹ (kinetic energy 54% O and 38% Si), 0.61 from that at 425 cm⁻¹ (68% O, 16% Si and 16% P) and 0.41 from that at 1163 cm⁻¹ (67% O and 32% P). The lowest vibration that adds 0.1 or more is at 132 cm⁻¹ (92% O), and adds 0.10. The polar vibrations' mean frequency, weighted by what each adds and taken over inverse squares, is 405 cm⁻¹. That leaves out those under 132 cm⁻¹, which together add only 0.06.", "Optical vibrations at Γ, without the longitudinal shift, run from 90 to 1319 cm⁻¹, and number 117. The lowest one's kinetic energy is 85% O, and the highest one's 69% O and 31% P. With the field that a long polar wave brings, the polar vibrations reach 1305 cm⁻¹ at most, so the highest frequency is still the 1319 of one that isn't polar."]}, "run_times": {"this_calculation": ["Our DFT code, PBE+D3 DFPT Γ-point phonons, permittivity and Born charges with their ground state (40 atoms, 3×3×3 k-mesh): 1.7 min on 16 vCPUs (AMD EPYC)."]}}